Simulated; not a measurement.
{"formula": "Pd6PtAg2", "space_group": "C2/m", "property": "magnetic moments under pressure", "method": {"name": "r²SCAN, from cells of slightly less and more volume with the shape and atoms relaxed, at 0 K", "program": "dft", "known_error": "In our tests of r²SCAN on three strongly magnetic metals, the net moment's fall with pressure was within 12% of the measured one in two of them, but three times too small in YFe₂, and in 29 crystals whose d ln m/d ln V was 1 or more, another meta-GGA found no magnetic order in half, and typically differed by a factor of two in the rest."}, "notes": ["The values leave out spin–orbit coupling.", "The remaining notes are on the crystal's structure and ground state.", "The magnetic orders were compared without spin–orbit coupling, which is strong on Pt, and can change which is lowest."], "caution": "Some of these results are doubtful; see the notes after them.", "structure": {"cell": {"a": 8.809, "b": 3.948, "c": 8.404, "beta": 108.03}, "sites": [["Pd", "4i", 0.0039, 0, 0.672], ["Pd", "4i", 0.3299, 0, 0.109], ["Pd", "4i", 0.3396, 0, 0.7838], ["Pt", "2a", 0, 0, 0], ["Ag", "4i", 0.3327, 0, 0.4437]], "relaxed_in": "r²SCAN", "starting_structure": "a calculated one from the Alexandria database"}, "values": {"log_moment_slope_with_log_volume": null, "hydrostatic_bulk_modulus_GPa": 165}, "ground_state": {"method": "r²SCAN", "program": "dft", "energy_above_hull_meV_per_atom": 20, "magnetic_order": "ferromagnetic", "kind_of_order_is_decided_in_this_method": false}, "notes_on_the_results": {"notes": ["With 2% less and more volume (steps of 0.02 in ln V), and the shape and atoms relaxed, in the same magnetic order, the pressure changes by +3.46 and −3.14 GPa, which is a bulk modulus of 165 GPa. Each 1% of volume changes a by 0.38%, b by 0.34% and c by 0.34%, and the angles too.", "The integral of the spin density's size, which is 0.22 μB per atom, changes by −16.03% when squeezed and by +9.42% when stretched. Those make no single slope, as where the spin state changes. The squeezed side alone gives a d ln m/d ln V of 8.02 and the stretched side 4.71, and neither counts as a result.", "The remaining notes are on the crystal's structure and ground state.", "The magnetic order is undecided, since the lowest states are too close to rank with confidence. DFT often gives a metal weak moments that the real one lacks, so this one's may not be real.", "Spin–orbit coupling takes the ground state's largest spin moment from 0.43 to 0.22 μB."]}, "run_times": {"this_property": ["r²SCAN relaxation in a fixed cell, 9 runs (9 atoms, 675 k-points, spin-polarised): from 27 s (2 steps) to 1.7 min (3 steps) on 16 vCPUs, summing to 8.3 min."]}}